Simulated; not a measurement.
{"formula": "Ru2FeSi", "space_group": "Fm-3m", "property": "band gap", "method": {"name": "HSE06, without phonons or spin–orbit coupling", "program": "dft", "known_error": "In our tests HSE06 closed several narrow gaps, of up to 0.3 eV, and an optical one of 0.75 eV. A zero can also be false where the real crystal has a lower symmetry."}, "notes": ["The remaining notes are on the crystal's structure and ground state.", "r²SCAN can give a metal moments that are too large, or that the real one lacks, and can choose the wrong order."], "structure": {"cell": {"a": 5.872}, "sites": [["Ru", "8c", 0.25, 0.25, 0.25], ["Fe", "4a", 0, 0, 0], ["Si", "4b", 0.5, 0.5, 0.5]], "relaxed_in": "r²SCAN", "starting_structure": "a calculated one from the Materials Project"}, "values": {"band_gap_eV": 0.0}, "ground_state": {"method": "r²SCAN", "program": "dft", "energy_above_hull_meV_per_atom": 0, "band_gap_eV": 0.0, "magnetic_order": "ferromagnetic"}, "notes_on_the_results": {"notes": ["Neither spin has a gap at the Fermi level in HSE06."]}, "run_times": {"this_property": ["HSE06 single point with band energies (4 atoms, 7×7×7 k-mesh, bands at 4 k-points, spin-polarised): 49 s on 16 vCPUs (AMD EPYC).", "HSE06 single point (4 atoms, 7×7×7 k-mesh, spin-polarised): 17 s on 16 vCPUs (Intel Xeon).", "Together these used 18 vCPU-minutes."]}}